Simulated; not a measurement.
{"formula": "Cs2FeCl5", "space_group": "P2_1/c", "property": "Bader charges", "method": {"name": "r²SCAN+U+rVV10 (U = 2.5 eV on Fe), with Bader's analysis of the density", "program": "our DFT code", "known_error": "In our tests on over 100 crystals, our DFT code's and VASP's mean charges of an element differed by 0.01 e in the median, and by about 0.3 e at most, in perchlorates, where our DFT code's match a calculation with all the electrons."}, "notes": ["Sites are numbered by element in the order of the structure's list, and are given only where an element's atoms differ by 0.05 e or more.", "A Bader charge is not an oxidation state: in a salt it's usually smaller, and in an alloy it also counts how the atoms share the space.", "Our own script averages the atoms' charges, and gives any maximum of the density on a bond between two like atoms of a non-metal or metalloid to those atoms.", "The remaining notes are on the crystal's structure and ground state.", "In our tests on five chlorides and bromides, the gap in r²SCAN with a U was up to 1.5 eV too narrow.", "r²SCAN+U+rVV10 can choose the wrong magnetic order, or give one to a crystal that really has none."], "caution": "The crystal's structure or ground state is in some doubt; see the notes after the results.", "structure": {"cell": {"a": 13.038, "b": 8.752, "c": 9.654, "beta": 102.62}, "sites": [["Cs", "4e", 0.0127, -0.0119, 0.2576], ["Cs", "4e", 0.3455, 0.1696, 0.0849], ["Fe", "4e", 0.3134, 0.6665, 0.0746], ["Cl", "4e", 0.0935, 0.2494, 1.026], ["Cl", "4e", 0.1774, 0.8205, 0.0298], ["Cl", "4e", 0.3111, -0.0174, 0.3889], ["Cl", "4e", 0.3043, -0.0227, 0.7591], ["Cl", "4e", 0.4616, 0.7, 0.6216]], "relaxed_in": "r²SCAN+U+rVV10 (U = 2.5 eV on Fe)", "starting_structure": "a calculated one from the Alexandria database"}, "values": {"mean_charges_e": {"Cs": 0.88, "Fe": 1.62, "Cl": -0.67}, "charges_of_unlike_sites_e": {"Cl1": -0.84, "Cl2": -0.61, "Cl3": -0.64, "Cl4": -0.63, "Cl5": -0.64}, "mean_basin_volumes_Å3": {"Cs": 38.5, "Fe": 11.1, "Cl": 35.2}}, "ground_state": {"method": "r²SCAN+U+rVV10", "program": "our DFT code", "energy_above_hull_meV_per_atom": 65, "magnetic_order": "antiferromagnetic"}, "notes_on_the_results": {"notes": ["The remaining notes are on the crystal's structure and ground state.", "The crystal's relaxation moved far from the starting structure."]}, "run_times": {"this_property": ["Our DFT code, r²SCAN+U+rVV10 single point with Bader charges (32 atoms, 36 k-points, spin-polarised): 2.2 min on 16 vCPUs (Intel Xeon)."]}}